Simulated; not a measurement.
{"series": "Selective deposition: Hf(MeCp)₂Me₂ [dimethylbis(methylcyclopentadienyl)hafnium], after each inhibitor, on two surfaces. The first is bare Cu(111), and the second is amorphous SiO₂ with 4.1 OH per nm²", "what_changes": "the inhibitor", "about": "These values are gathered from the members' own records, and the series may have further members that aren't given here. A pair of members is compared in the methods that have both. The methods disagree on it if two put it in opposite orders, each by more than any stated margin, and it's otherwise too close to tell if one is within that margin. Signs are counted likewise. A percentage is null where the mean size is within the margin. Agreement between methods doesn't show that they're right.", "quantities": [{"quantity": "the inhibitor's binding energy on the first clean surface less that on the second, in eV, which is negative where the first binds it more strongly", "methods_and_checks": ["Plane-wave PAW DFT, on periodic slabs. Learned potentials quenched any glass and proposed the poses and paths, and r²SCAN+rVV10 refined the lowest, so it gives the structures, bond lengths and charges. The other functionals' energies are single points on those structures, with hybrids only where the slab has a gap. A lower pose or path may exist, and only a few sorts of first reaction were searched. This method's transition states missed our check against measurements: r²SCAN+rVV10 put 18 of 19, mostly of small molecules on silicon and metals, lower against the gas than experiments do, and was off by 0.38 eV on average (76% of their mean size, or 3.7 decades in a rate at 250 °C), and rev-vdW-DF2 by 0.30 eV (59%). A second check judged r²SCAN+rVV10's mean errors by pass marks that we fixed beforehand. Its measurements are mostly of small molecules, and its desorptions mostly of weakly bound ones, near 200 K. The 55 free-energy barriers to desorption from metals were 22% off, mostly too high, which passes, but is no better than guessing one value for all (rev-vdW-DF2 was 30% off, mostly too low, and misses). Without Au and Ag r²SCAN+rVV10's error is 32%, which would miss. The 31 on bare oxides and graphite were 18% off, which passes (rev-vdW-DF2 was 29% off, and misses). The 20 prefactors of desorption were 1.5 decades off, mostly too high, which only just passes, but is no better than guessing one value for all. The 16 free-energy barriers to a first reaction on metals were 26% off, mostly too low, which misses (rev-vdW-DF2 was 26% off, mostly too low, and misses). The 14 free-energy barriers to a layer's decomposition on metals were 51% off, mostly too high, which misses, and is no better than guessing one value for all (rev-vdW-DF2 was 50% off, and misses). The worst was four times too high, in a perfect layer that left its fragments no free site, and 3 more layers gave no value. The 10 chances that a precursor reacts at a collision were 4.2 decades off, too high in 8, which misses, and is no better than guessing one value for all (rev-vdW-DF2 was 4.0 decades off, too high in 8, and misses). About half of those references are our estimates from the dose that saturates a face, whereas the calculation is for its best site. The 12 chances that H₂ or CH₄ reacts at a collision with a metal were 1.6 decades off, too high in 12, which passes (rev-vdW-DF2 was 1.0 decades off, too high in 10, and passes). The 43 full layers' densities were 27% off, which misses. On metals the outcome was right for 42 of 43 molecules that react on heating, and 18 of 27 that leave whole, which misses. Another 5 of its slowest cases hadn't ended. No rate was checked for a precursor of Mo, Ru or Hf, on a native oxide, or for any precursor on a layer. These are calculated steps on ideal slabs, and no forecast of whether or where a film grows, even where the methods agree. A rule that we built on such steps called 22 of 50 published cases of selective deposition rightly (44%), where always saying “no selectivity” gets 25."], "members": [{"member": "AcOH [acetic acid]", "r²SCAN+rVV10": 0.43, "rev-vdW-DF2": 0.58, "optB88-vdW": 0.66}, {"member": "BuSH [butanethiol]", "r²SCAN+rVV10": -0.2, "rev-vdW-DF2": -0.01, "optB88-vdW": 0.15}, {"member": "Hacac [acetylacetone (enol)]", "r²SCAN+rVV10": 0.34, "rev-vdW-DF2": 0.53, "optB88-vdW": 0.63}, {"member": "SiMe₂(NMe₂)₂ [bis(dimethylamino)dimethylsilane]", "r²SCAN+rVV10": 0.14, "rev-vdW-DF2": 0.46, "optB88-vdW": 0.51}, {"member": "SiMe₃(NMe₂) [(dimethylamino)trimethylsilane]", "r²SCAN+rVV10": 0.15, "rev-vdW-DF2": 0.4, "optB88-vdW": 0.49}, {"member": "aniline", "r²SCAN+rVV10": -0.05, "rev-vdW-DF2": 0.17, "optB88-vdW": 0.34}], "agreement": {"margin": 0.05, "all methods": {"on_each_member's_sign": {"agree": 4, "disagree": 1, "too_close_to_tell": 1}, "on_each_pair's_order": {"agree": 13, "disagree": 0, "too_close_to_tell": 2}}, "rev-vdW-DF2 against r²SCAN+rVV10": {"on_each_member's_sign": {"agree": 4, "disagree": 0, "too_close_to_tell": 2}, "on_each_pair's_order": {"agree": 13, "disagree": 0, "too_close_to_tell": 2}, "mean_difference": 0.22, "mean_absolute_difference_as_percent_of_the_mean_size": 100.8, "mean_absolute_difference_in_changes_between_members_as_percent_of_their_mean_size": 24.5}, "optB88-vdW against r²SCAN+rVV10": {"on_each_member's_sign": {"agree": 4, "disagree": 1, "too_close_to_tell": 1}, "on_each_pair's_order": {"agree": 13, "disagree": 0, "too_close_to_tell": 2}, "mean_difference": 0.328, "mean_absolute_difference_as_percent_of_the_mean_size": 150.4, "mean_absolute_difference_in_changes_between_members_as_percent_of_their_mean_size": 24.2}}}]}